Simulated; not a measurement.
{"fragment": "Ru(EtCp)2", "formula": "RuC14H18", "abbreviations": {"EtCp": "ethylcyclopentadienyl, C7H9"}, "face": "RuAl(110)", "about": "Part of a network of reactions for the thermal atomic layer deposition of RuAl on itself. The slab was cut from the crystal at rev-vdW-DF2's lattice (a = 2.993 Å), and is 6.3 Å thick, with its lowest 50% of atoms held and Al and Ru outermost. In rev-vdW-DF2 its surface energy is 42% above that of the lowest face that was tried, (100), at chemical potentials midway between those of the film's equilibria with its two neighbouring solids. In rev-vdW-DF2's tests of this slab with Cl, CO and an adatom, a finer k-mesh than the energies' moved an energy of adsorption by up to 0.007 eV (0.4%), a wider cell (where the site was the same) by 0.01 eV (0.6%), and more held layers by 0.05 eV (2.7%), where the percentages are of those energies' mean size. The clean slab has no moment in rev-vdW-DF2, but r²SCAN+rVV10 has a magnetic state that is 1 meV an atom lower, which isn't used.", "method": "Plane-wave PAW DFT. rev-vdW-DF2 made the structures and vibrations, from starts that learned potentials proposed, and r²SCAN+rVV10, optB88-vdW and RPBE are single points on those structures. optB88-vdW is close kin to rev-vdW-DF2, so their agreement shows little, and RPBE has no dispersion, so it binds large fragments too weakly. A star marks what is adsorbed. Each fragment is alone in its cell on a clean face, where a film that grows is crowded and rough. Energies are electronic, with no zero-point energy unless they say so. The slab is Al56Ru56, with its lowest 56 atoms held, in a cell of 1.77 nm² by 27.5 Å, with a dipole correction. Its k-mesh is 2×2 shifted for structures and 3×3 shifted for energies, which are extrapolated from a Gaussian smearing of 0.2 eV. Each energy had a search for lower electronic states. rev-vdW-DF2's also tested for a magnet, and the other methods have spin only where it found one. Free molecules and solids were relaxed in rev-vdW-DF2 too, in cells and meshes of their own, and each method has one cutoff for them and the slab. Atoms count as bonded within 1.22 times the sum of their covalent radii plus 0.1 Å, and hollows of different stacking aren't told apart. Wavenumbers are with the slab held still, so by the reduced mass the stretch of a bond to one of its atoms is too low, by up to about half where that atom is much the lighter.", "search": "The learned potential PET-MAD relaxed 112 starts, which were made by bringing the free molecule down onto the face, so a form that lies behind a barrier isn't among them. It then tried 96 changes to the lowest. Another learned potential relaxed 144 more starts. DFT relaxed 4 of the proposed structures. Its metal stayed off the slab. ", "known_errors": ["Against 9 binding energies of H, O and small molecules on Ru, Rh and Ir, derived from measurements, the mean absolute error was 0.33 eV (29% of the mean size) in rev-vdW-DF2, 0.49 (43%) in r²SCAN+rVV10, 0.33 (29%) in optB88-vdW and 0.29 (25%) in RPBE. In rev-vdW-DF2, all of them were too strong. RPBE's error is mostly that of NH₃ and two alkanes, which it binds too weakly or not at all. In rev-vdW-DF2, 7 differences between them of over 0.2 eV (0.61 on average) were 25% off, and 100% had the right sign. So rev-vdW-DF2 missed our pass mark (0.2 eV and 25%, with differences under 50% off and 85% right in sign). Trends between faces are barely tested. No measured case had a halogen, a precursor or a large ligand, or was on Mo or a compound.", "In all 26 whole reactions that were checked against tabulated enthalpies (of metal halides, carbonyls and RuO₄), all four methods put the way from the gaseous precursor to the film too far uphill, by a mean 1.6 to 1.9 eV a molecule (47% to 57% of the mean size). Their spread doesn't show this error, and how it's shared among the steps is unknown.", "A random 75 early fragments were searched again, about three times as hard and from another seed. In rev-vdW-DF2 that found a state over 0.1 eV lower (3% of a mean formation energy) in 6 of them, by at most 0.8 eV. The larger ones among them had had about 50 to 65 starts on PET-MAD, where later ones have 112."], "first_starts_that_became_something_else_on_PET-MAD": {"Ru(cyclo[C(CH2CH3)CHCCHCH])(EtCp)* + H*": 1}, "adsorption_energy_eV": {"reaction": "Ru(EtCp)2(g) → Ru(EtCp)2*", "rev-vdW-DF2": -1.3, "r²SCAN+rVV10": -1.5, "optB88-vdW": -1.35, "RPBE": 0.49, "range": "1.99 eV, 172% of their mean size (0.20 eV without RPBE)", "signs": "differ, but only by RPBE's"}, "formation_energy_eV": {"reaction": "Ru(solid) + 14 CH4(g) → Ru(EtCp)2* + 19 H2(g)", "rev-vdW-DF2": 12.82, "r²SCAN+rVV10": 14.34, "optB88-vdW": 12.76, "RPBE": 16.48, "range": "3.72 eV, 26% of their mean size (1.58 eV without RPBE)", "signs": "agree"}, "desorption": {"about": "Whole, by detailed balance with an ideal gas, assuming that every collision sticks with no barrier, on 15 sites a nm². It may react sooner. The adsorbate's atoms vibrate harmonically on a rigid slab, with imaginary modes and those under 50 cm⁻¹ raised to that, which understates the entropy of what is loosely bound.", "°C": [200, 300, 400], "rev-vdW-DF2_zero_point_change_on_adsorbing_eV": -0.09, "free_energy_of_adsorption_at_10_Pa_eV": {"rev-vdW-DF2": [0.03, 0.32, 0.61], "r²SCAN+rVV10": [-0.17, 0.12, 0.4], "optB88-vdW": [-0.02, 0.27, 0.56]}, "log10_rate_constant_per_s": {"rev-vdW-DF2": [4.1, 6.5, 8.2], "r²SCAN+rVV10": [1.9, 4.7, 6.6], "optB88-vdW": [3.5, 6.0, 7.8], "range": [2.2, 1.8, 1.6]}, "unbound_at_this_structure_or_too_weakly_bound_for_a_rate_in": ["RPBE"]}, "in_rev-vdW-DF2": {"bonded": "C to 1 Ru (×2); H to 1 Ru (×2)", "bonds_to_the_slab_Å": {"C30–Ru(s)": [2.38], "H31–Ru(s)": [1.96], "C32–Ru(s)": [2.39], "H33–Ru(s)": [1.98]}, "own_bonds_Å": {"C2–C6": 1.53, "Ru1–C9": 2.21, "C6–C9": 1.5, "Ru1–C10": 2.19, "C9–C10": 1.44, "Ru1–C12": 2.18, "C10–C12": 1.44, "Ru1–C14": 2.18, "C12–C14": 1.43, "Ru1–C16": 2.19, "C9–C16": 1.44, "C14–C16": 1.43, "C18–C22": 1.53, "Ru1–C25": 2.21, "C22–C25": 1.5, "Ru1–C26": 2.22, "C25–C26": 1.44, "Ru1–C28": 2.19, "C26–C28": 1.43, "Ru1–C30": 2.18, "C28–C30": 1.44, "C30–H31": 1.14, "Ru1–C32": 2.18, "C25–C32": 1.45, "C30–C32": 1.46}, "bader_charge_e": -0.05, "bader_charges_e": {"Ru1": 0.62, "C2": 0.02, "C6": 0.06, "C9": -0.08, "C10": -0.11, "C12": -0.1, "C14": -0.1, "C16": -0.11, "C18": 0.02, "C22": 0.07, "C25": -0.07, "C26": -0.1, "C28": -0.1, "C30": -0.21, "C32": -0.22}, "work_function_eV": {"clean": 4.91, "with_it": 4.1}, "d_band_centre_of_the_bonded_atoms_when_clean_eV": -0.83, "largest_move_of_a_slab_atom_Å": 0.11, "wavenumbers_cm-1": "28 32 47 52 57 81 97 101 112 139 153 169 188 231 235 261 291 330 361 374 399 410 416 441 459 551 570 580 591 611 617 756 763 784 795 803 809 818 823 835 846 856 872 889 907 960 964 988 1006 1026 1029 1038 1042 1043 1053 1058 1075 1142 1180 1187 1213 1232 1238 1270 1295 1310 1325 1337 1343 1354 1362 1364 1378 1403 1409 1415 1424 1429 1437 1444 1453 2499 2556 2791 2799 2866 2914 2921 2953 2971 2980 2997 3020 3110 3122 3130 3138 3141 3149", "poses_and_their_eV_above_it_on_the_structures_mesh": [["C to 1 Ru (×2); H to 1 Ru (×2)", 0.0], ["C to 1 Ru (×2); H to 1 Ru", 0.01], ["C to 1 Ru", 0.11]], "structure_Å": "Ru1 0.00 0.00 4.20; C2 3.90 0.03 3.65; H3 3.31 0.91 3.32; H4 4.31 0.26 4.64; H5 4.74 -0.08 2.95; C6 3.05 -1.23 3.67; H7 3.67 -2.09 4.00; H8 2.73 -1.49 2.63; C9 1.84 -1.16 4.55; C10 1.62 -0.26 5.65; H11 2.28 0.54 5.96; C12 0.36 -0.59 6.27; H13 -0.07 -0.10 7.13; C14 -0.20 -1.70 5.55; H15 -1.14 -2.20 5.78; C16 0.71 -2.05 4.50; H17 0.57 -2.84 3.77; C18 -3.57 -1.33 3.44; H19 -4.57 -1.63 3.77; H20 -2.82 -1.95 3.96; H21 -3.49 -1.57 2.36; C22 -3.33 0.16 3.69; H23 -3.56 0.41 4.74; H24 -4.04 0.75 3.08; C25 -1.95 0.66 3.38; C26 -1.31 1.78 4.01; H27 -1.73 2.35 4.84; C28 -0.05 2.03 3.38; H29 0.65 2.83 3.62; C30 0.11 1.08 2.31; H31 1.13 0.81 1.89; C32 -1.08 0.22 2.32; H33 -1.13 -0.82 1.87; Ru(s) 0.80 1.46 0.07; Ru(s) -1.60 -0.23 0.04"}, "run_times": ["a search for a fragment's poses with the learned potential PET-MAD (145 atoms): 1,872 s on 16 vCPUs (Intel Xeon).", "relaxations with a learned potential, and not DFT (145 atoms): 47 s on one shared H100.", "rev-vdW-DF2 relaxation of a slab, 5 runs (112 to 145 atoms): 59 to 1,484 s each on 16 vCPUs (AMD EPYC, Intel Xeon).", "rev-vdW-DF2 single point on a slab, with a search for lower electronic states, 3 runs (112 to 145 atoms): 66 to 699 s each on 16 vCPUs (AMD EPYC, Intel Xeon).", "r²SCAN+rVV10 single point on a slab, with a search for lower electronic states, 2 runs (112 to 145 atoms): 235 to 255 s each on 16 vCPUs (AMD EPYC).", "optB88-vdW single point on a slab, with a search for lower electronic states, 2 runs (112 to 145 atoms): 145 to 338 s each on 16 vCPUs (Intel Xeon).", "RPBE single point on a slab, with a search for lower electronic states, 2 runs (112 to 145 atoms): 84 to 100 s each on 16 vCPUs (Intel Xeon).", "rev-vdW-DF2 force constants of an adsorbate by finite differences in the DFT code, 6 runs (145 atoms): 840 to 3,349 s each on 16 vCPUs (AMD EPYC, Intel Xeon)."]}